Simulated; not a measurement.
{"formula": "V6FeNi", "space_group": "Pm-3", "property": "plasma frequency and Fermi velocity", "method": {"name": "r²SCAN", "program": "The DFT code and BoltzTraP2 26.3.1", "known_error": "In our tests on 28 metals, its plasma frequencies missed the measured ones by 13% in the median and were mostly too high, most of all in the magnets Fe and FeSn, at 1.7 and 2.6 times the measured."}, "notes": ["BoltzTraP2 interpolated the bands from 396 irreducible k-points. The sums over the Fermi surface are at 300 K, without spin–orbit coupling. The plasma frequency is Drude's, unscreened. All electrons are taken to have one mean free path λ, which isn't calculated. Correlations that make electrons heavier are left out.", "These are the figures of the magnetic order that is given, and can change much with that order.", "The remaining notes are on the crystal's structure and ground state.", "r²SCAN can give a metal moments that are too large, or that the real one lacks, and can choose the wrong order."], "structure": {"cell": {"a": 4.635}, "sites": [["V", "6f", 0.2485, 0, 0.5], ["Fe", "1a", 0, 0, 0], ["Ni", "1b", 0.5, 0.5, 0.5]], "relaxed_in": "r²SCAN", "starting_structure": "a calculated one from the Materials Project"}, "values": {"plasma_frequency_eV": 2.79, "rms_fermi_velocity_1e5_m_per_s": 2.36, "resistivity_times_mean_free_path_1e-16_ohm_m2": 15.7}, "ground_state": {"method": "r²SCAN", "program": "dft", "energy_above_hull_meV_per_atom": 0, "magnetic_order": "antiferromagnetic"}, "notes_on_the_results": {"notes": ["On their own k-mesh, these sums have 0.67 states per eV and atom at the Fermi level."]}, "run_times": {"this_property": ["r²SCAN single point with band energies, 7 runs (16 atoms, 432 k-points, spin-polarised): from 17 s (bands at 24 k-points) to 61 s (bands at 396 k-points) on 16 vCPUs (AMD EPYC), summing to 4.8 min.", "BoltzTraP2, band interpolation and Boltzmann transport, 4 runs (16 atoms): from 10 s (20 bands, 24 irreducible k-points) to 14 s (26 bands, 396 irreducible k-points) on 4 vCPUs (AMD EPYC), summing to 46 s.", "Together these used 80 vCPU-minutes."]}}